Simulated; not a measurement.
{"material": "amorphous SiO₂/largely crystalline HfO₂ with an oxide layer of Eu", "family": "dipole layers between amorphous silica and largely crystalline hafnia", "design": {"dopant": "Eu", "codopant": null, "share": 50}, "added_cations_1e14_per_cm2": {"Eu": 7.26}, "method": "Learned potentials made this structure. NEP89 quenched the two films, and PET-MAD relaxed them, and then, with every mass set to 25 u, melted the middle of the stack at 5000 K, held it at 3200 K for 4.5 ps, cooled it to 1400 K in 9 ps and then to 100 K, and relaxed it. r²SCAN in VASP at 420 eV (PAW, Γ point, dipole correction) then relaxed it for up to 12 steps, towards 0.12 eV/Å. Atoms tagged 0 stayed where the potentials put them, and those tagged 2 moved as one body. A threshold shift is the vacuum step of a blank, which is the same stack with a layer of HfO₂, less this stack's. The learned potential is poor for open 4f shells, so it melted Y in place of Eu, and only the DFT relaxation tells the two apart. There Eu is trivalent, with its 4f electrons held in the core, so their levels are left out of the gap. Our DFT code has no PAW file of Eu, Gd or Yb with 4f in the core, so VASP calculated these cells. The undoped ones are our DFT code's.", "check_against_measurements": "This method missed its check: for six elements, differences between mean shifts were 0.32 V off, where 0.25 was allowed and predicting no change gives 0.44. That supports a large change's direction, and not its size. The other quantities are unchecked. No measured shift was compared for Eu.", "limits": "There is no silicon channel, gate metal or fixed charge, and the layer was put at the interface by hand. The potentials have no explicit long-range electrostatics. PET-MAD's energies favour large dipoles more than r²SCAN's do, so it probably exaggerates differences between layers. The slab's free faces can set its gap. The melt's height is fixed by an assumed volume for each oxide, which the added thickness mostly repeats.", "note": "This is one small glass. Its step scatters from glass to glass by 0.6 to 1.2 V, depending on the layer, so only the mean of many is a prediction. A state's shares are of its weight inside VASP's PAW spheres, and another division would give other shares.", "zero_of_the_shifts": "The blank only adds HfO₂ to HfO₂, which should shift nothing, yet its vacuum step lies 0.26 ± 0.05 V from that of the stack with no layer, for an unknown cause. So the zero of these shifts is unsure by about that much, and those from the blank were mostly more negative than the measured ones.", "threshold_shift_of_all_cells_V": {"mean": -0.406, "standard_error": 0.071, "cells": 128, "mean_from_the_stack_with_no_layer": -0.141}, "r2SCAN": {"vacuum_step_hafnia_less_silica_eV": -1.368, "slab_gap_eV": 4.182, "highest_filled_state_shares": {"Si": 0.0, "O": 0.84, "Hf": 0.0, "Eu": 0.15}, "lowest_empty_state_shares": {"Si": 0.01, "O": 0.19, "Hf": 0.31, "Eu": 0.48}, "threshold_shift_V": -0.105, "largest_force_left_eV_per_angstrom": 1.186, "dopants": {"Eu": {"effective_coordination_number": 5.45, "oxygen_bond_angstrom": 2.292, "share_of_its_oxygens_on_Si": 0.38, "share_of_its_oxygens_on_Hf": 0.65}}, "Si_O_Si_bridges": 42, "oxygens_on_one_Si": 12, "O_O_bonds": 0}, "structure_from_the_learned_potentials": {"cell_angstrom": [10.5, 10.5, 29.0], "elements": "Si Si O O O O O Si O O Si O O O Si O O O Si O O Si Si O O O O Si O O O O Si O Si O Si O Si O O O O O Si O Si Si Si O O Si Si O O O O O O Si O O O O O Si O Si Si O Si O O O O Hf O Hf Hf Hf O O O O O O Hf Hf Hf O O O Hf Hf Hf O O O O O Hf O O O O Hf Hf O O Hf O Hf O O O Hf Hf O O O Hf Hf O O Hf O Hf Hf O Hf O Hf O O O O O O O O O O O O O Eu Eu O O Eu O O O Eu O O Eu O Eu Eu O Eu O O", "tags": "00011101010000001100100100011011000111101101111110000000010110110001011022212212211211211212211211212222111122221212121212111122212211111111222211111111111111111111", "positions_angstrom": [[7.484, 8.54, 6.221], [7.099, 0.85, 6.21], [1.597, 6.34, 5.879], [5.632, 0.184, 12.012], [4.524, 6.7, 10.819], [7.612, 8.761, 10.988], [4.735, 9.194, 8.888], [1.3, 7.973, 10.963], [6.748, 2.186, 5.343], [9.193, 0.053, 11.916], [2.865, 2.581, 6.346], [6.34, 3.605, 7.454], [8.898, 7.745, 6.268], [1.711, 3.65, 5.909], [1.023, 4.974, 6.52], [5.766, 0.5, 7.109], [2.865, 5.508, 12.594], [7.473, 4.856, 12.391], [5.43, 6.338, 5.984], [4.28, 2.982, 5.706], [6.673, 2.493, 11.258], [6.027, 9.98, 8.36], [9.657, 0.68, 8.04], [10.2, 2.65, 11.634], [5.428, 6.012, 7.6], [2.886, 7.628, 7.836], [1.308, 4.886, 8.122], [3.878, 5.332, 11.23], [1.407, 6.469, 10.329], [9.919, 5.189, 6.328], [6.472, 0.458, 9.566], [1.892, 2.746, 13.311], [6.574, 5.019, 8.236], [10.076, 2.051, 8.834], [5.82, 3.424, 5.913], [1.716, 2.561, 10.155], [5.727, 1.244, 10.778], [4.968, 4.289, 11.99], [2.637, 6.99, 13.456], [6.456, 7.503, 5.555], [4.294, 1.867, 10.244], [10.195, 4.514, 9.913], [7.07, 8.876, 7.769], [1.645, 7.872, 12.526], [6.542, 4.121, 11.354], [6.514, 4.736, 9.831], [0.392, 3.084, 13.013], [0.243, 0.449, 16.619], [9.043, 9.498, 10.707], [3.097, 2.569, 7.945], [2.08, 8.963, 5.749], [1.762, 10.338, 6.58], [2.645, 7.499, 6.231], [8.332, 1.097, 7.229], [2.472, 10.2, 8.024], [7.482, 9.965, 5.409], [10.321, 6.966, 8.279], [2.477, 8.837, 10.224], [4.007, 6.961, 5.542], [0.51, 5.757, 9.209], [10.328, 1.772, 15.866], [2.395, 1.121, 5.825], [9.295, 10.105, 9.186], [3.437, 4.394, 9.979], [0.201, 0.15, 6.909], [9.241, 6.435, 7.158], [7.943, 5.784, 7.849], [0.143, 2.93, 10.07], [3.154, 8.936, 8.757], [10.3, 8.44, 10.786], [3.176, 2.837, 9.541], [5.884, 4.93, 5.257], [5.657, 4.193, 21.727], [5.659, 7.693, 21.72], [8.184, 0.7, 21.921], [0.238, 7.71, 19.577], [8.182, 7.698, 21.918], [4.4, 0.693, 23.304], [5.505, 0.796, 19.624], [9.65, 4.196, 23.316], [2.93, 7.69, 21.911], [1.555, 9.437, 19.916], [1.523, 2.342, 20.05], [0.41, 0.706, 21.723], [4.303, 2.499, 19.85], [1.528, 7.442, 17.873], [4.402, 4.191, 23.31], [5.767, 4.283, 16.34], [0.233, 0.692, 19.626], [5.69, 2.445, 23.684], [0.589, 9.554, 15.875], [0.406, 4.193, 21.733], [9.65, 7.696, 23.305], [5.429, 7.661, 19.591], [0.082, 4.22, 19.444], [3.251, 2.439, 23.739], [4.408, 9.417, 19.641], [6.857, 5.951, 19.967], [0.442, 9.448, 23.667], [6.863, 9.529, 20.094], [1.819, 9.444, 22.2], [0.408, 7.692, 21.722], [2.934, 0.696, 21.914], [3.252, 9.441, 23.725], [6.811, 0.587, 17.925], [8.042, 5.983, 18.205], [5.546, 4.106, 19.675], [9.53, 6.009, 19.72], [8.501, 5.951, 23.738], [9.654, 0.697, 23.307], [5.661, 0.703, 21.725], [1.815, 2.443, 22.213], [4.241, 0.853, 17.91], [5.69, 9.444, 23.672], [1.58, 6.046, 20.078], [7.066, 5.946, 22.209], [5.53, 0.702, 16.219], [8.182, 4.196, 21.93], [4.549, 9.518, 16.025], [3.252, 5.946, 23.735], [2.917, 5.9, 18.51], [7.069, 9.448, 22.208], [9.428, 7.783, 17.808], [6.867, 7.831, 18.129], [8.082, 9.416, 18.482], [4.703, 2.5, 15.56], [4.399, 7.691, 23.299], [1.814, 5.94, 22.212], [8.503, 9.447, 23.736], [0.392, 7.574, 16.052], [0.441, 5.948, 23.684], [7.066, 2.447, 22.215], [6.777, 2.409, 20.132], [9.501, 0.24, 17.701], [4.188, 7.385, 17.846], [1.446, 0.688, 17.768], [4.307, 5.904, 19.956], [1.597, 4.343, 18.119], [7.388, 3.436, 15.537], [4.592, 5.278, 15.038], [8.503, 2.446, 23.743], [5.69, 5.945, 23.676], [0.442, 2.443, 23.686], [2.931, 4.192, 21.927], [9.518, 9.432, 19.892], [7.564, 10.222, 13.253], [5.358, 7.541, 15.343], [7.167, 0.489, 15.201], [1.948, 6.85, 14.916], [3.095, 9.38, 17.94], [6.862, 4.143, 18.107], [9.638, 2.399, 19.236], [9.404, 4.545, 17.678], [8.312, 5.16, 14.391], [6.636, 8.297, 13.724], [9.481, 6.831, 15.061], [3.78, 3.669, 13.872], [6.918, 6.003, 16.205], [5.586, 8.302, 11.793], [2.842, 2.52, 18.27], [4.078, 7.692, 13.51], [8.598, 2.503, 17.17], [4.26, 4.331, 17.883], [10.078, 4.01, 13.94]]}, "structure_after_r2SCAN": {"cell_angstrom": [10.5, 10.5, 29.0], "elements": "Si Si O O O O O Si O O Si O O O Si O O O Si O O Si Si O O O O Si O O O O Si O Si O Si O Si O O O O O Si O Si Si Si O O Si Si O O O O O O Si O O O O O Si O Si Si O Si O O O O Hf O Hf Hf Hf O O O O O O Hf Hf Hf O O O Hf Hf Hf O O O O O Hf O O O O Hf Hf O O Hf O Hf O O O Hf Hf O O O Hf Hf O O Hf O Hf Hf O Hf O Hf O O O O O O O O O O O O O Eu Eu O O Eu O O O Eu O O Eu O Eu Eu O Eu O O", "tags": "00011101010000001100100100011011000111101101111110000000010110110001011022212212211211211212211211212222111122221212121212111122212211111111222211111111111111111111", "positions_angstrom": [[7.484, 8.54, 6.221], [7.099, 0.85, 6.21], [1.597, 6.34, 5.879], [5.679, 0.296, 12.004], [4.559, 6.761, 10.553], [7.674, 8.793, 10.806], [4.735, 9.194, 8.888], [1.31, 7.932, 10.912], [6.748, 2.186, 5.343], [9.401, 0.038, 11.671], [2.865, 2.581, 6.346], [6.34, 3.605, 7.454], [8.898, 7.745, 6.268], [1.711, 3.65, 5.909], [1.023, 4.974, 6.52], [5.766, 0.5, 7.109], [2.964, 5.624, 12.392], [7.65, 4.998, 12.081], [5.43, 6.338, 5.984], [4.28, 2.982, 5.706], [6.735, 2.542, 11.198], [6.027, 9.98, 8.36], [9.657, 0.68, 8.04], [10.272, 2.604, 11.796], [5.428, 6.012, 7.6], [2.886, 7.628, 7.836], [1.308, 4.886, 8.122], [3.95, 5.409, 11.03], [1.468, 6.44, 10.276], [9.919, 5.189, 6.328], [6.466, 0.467, 9.559], [1.937, 2.747, 13.396], [6.574, 5.019, 8.236], [10.076, 2.051, 8.834], [5.82, 3.424, 5.913], [1.722, 2.519, 10.186], [5.75, 1.314, 10.75], [5.063, 4.416, 11.845], [2.76, 7.056, 13.278], [6.456, 7.503, 5.555], [4.308, 1.904, 10.239], [10.234, 4.464, 9.978], [7.07, 8.876, 7.769], [1.616, 7.879, 12.482], [6.612, 4.164, 11.264], [6.489, 4.748, 9.776], [0.337, 2.787, 13.358], [0.501, 0.64, 15.811], [9.134, 9.428, 10.545], [3.097, 2.569, 7.945], [2.08, 8.963, 5.749], [1.762, 10.338, 6.58], [2.645, 7.499, 6.231], [8.332, 1.097, 7.229], [2.472, 10.2, 8.024], [7.482, 9.965, 5.409], [10.321, 6.966, 8.279], [2.484, 8.842, 10.224], [4.007, 6.961, 5.542], [0.493, 5.718, 9.221], [10.477, 1.651, 14.627], [2.395, 1.121, 5.825], [9.349, 9.989, 9.041], [3.435, 4.388, 9.902], [0.201, 0.15, 6.909], [9.241, 6.435, 7.158], [7.943, 5.784, 7.849], [0.133, 2.858, 10.198], [3.154, 8.936, 8.757], [10.29, 8.292, 10.692], [3.151, 2.828, 9.53], [5.884, 4.93, 5.257], [5.905, 4.579, 21.086], [5.908, 8.08, 21.08], [8.433, 1.086, 21.281], [0.452, 8.069, 18.985], [8.43, 8.084, 21.278], [4.649, 1.08, 22.664], [5.76, 1.157, 19.045], [9.899, 4.582, 22.676], [3.179, 8.076, 21.271], [1.786, 9.882, 19.269], [1.76, 2.718, 19.396], [0.658, 1.092, 21.082], [4.566, 2.87, 19.231], [1.751, 7.813, 17.391], [4.65, 4.578, 22.669], [5.994, 4.608, 15.834], [0.497, 1.099, 18.985], [5.939, 2.832, 23.044], [1.039, 9.726, 15.303], [0.654, 4.58, 21.093], [9.899, 8.083, 22.664], [5.674, 8.04, 18.986], [0.327, 4.587, 18.784], [3.499, 2.826, 23.098], [4.663, 9.755, 19.064], [7.097, 6.331, 19.337], [0.69, 9.834, 23.027], [7.142, 9.878, 19.468], [2.067, 9.83, 21.559], [0.657, 8.078, 21.082], [3.183, 1.083, 21.273], [3.5, 9.828, 23.085], [7.07, 0.97, 17.401], [8.27, 6.324, 17.611], [5.799, 4.468, 19.074], [9.78, 6.36, 19.107], [8.749, 6.338, 23.097], [9.902, 1.084, 22.667], [5.91, 1.09, 21.084], [2.063, 2.83, 21.572], [4.497, 1.139, 17.393], [5.938, 9.831, 23.031], [1.803, 6.392, 19.484], [7.315, 6.332, 21.569], [5.769, 1.037, 15.744], [8.43, 4.583, 21.29], [4.79, 9.907, 15.464], [3.5, 6.333, 23.095], [3.152, 6.277, 17.944], [7.318, 9.834, 21.568], [9.654, 8.098, 17.199], [7.089, 8.23, 17.472], [8.313, 9.804, 17.811], [4.851, 2.815, 15.326], [4.648, 8.077, 22.659], [2.062, 6.327, 21.572], [8.752, 9.833, 23.096], [0.567, 7.824, 15.566], [0.689, 6.334, 23.043], [7.315, 2.834, 21.574], [7.022, 2.782, 19.536], [9.703, 0.55, 16.803], [4.419, 7.746, 17.26], [1.593, 1.173, 16.94], [4.541, 6.313, 19.38], [1.831, 4.747, 17.485], [7.457, 3.74, 14.884], [4.722, 5.559, 14.688], [8.751, 2.832, 23.103], [5.938, 6.331, 23.036], [0.691, 2.83, 23.046], [3.179, 4.579, 21.286], [9.78, 9.863, 19.154], [7.783, 10.273, 13.045], [5.501, 7.783, 15.061], [7.502, 0.91, 14.865], [2.158, 6.809, 14.764], [3.26, 9.73, 17.337], [7.157, 4.428, 17.539], [9.906, 2.752, 18.476], [9.66, 4.968, 17.002], [8.576, 5.578, 13.913], [6.796, 8.352, 13.422], [9.707, 7.406, 14.385], [3.763, 3.802, 13.641], [7.202, 6.286, 15.735], [5.602, 8.431, 11.524], [3.144, 2.897, 17.565], [4.12, 7.891, 13.25], [8.856, 2.84, 16.321], [4.523, 4.754, 17.366], [10.149, 4.018, 14.063]]}, "run_times": ["melt and quench of 2 cells with the learned potential PET-MAD, 64 runs (164 atoms): 2,331 to 5,099 s each on 4 vCPUs (AMD EPYC, Intel Xeon).", "r²SCAN relaxation in VASP, 128 runs (164 atoms): 930 to 4,250 s each on 16 vCPUs (AMD EPYC, Intel Xeon).", "HSE06 single point in VASP, 4 runs (164 atoms): 1,273 to 1,551 s each on 16 vCPUs (AMD EPYC)."]}